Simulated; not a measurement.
{"molecule": "ZrCl(NMe2)", "what": "How chloro(dimethylamido)zirconium ionises, takes up an electron and breaks into ions, in the gas", "formula": "C2H6ClNZr", "ligands": {"NMe2": "dimethylamido"}, "about": "Each species is calculated as one molecule in vacuum, in its lowest form found. Molecules are chosen to fill series, and some have never been made.", "series": ["The ions of MCl(NMe2), in the gas", "The ions of Zr(NMe2)X, in the gas", "The ions of ZrClX, in the gas", "The ions of ZrClₙ(NMe2), in the gas", "The ions of ZrCl₂₋ₙ(NMe2)ₙ, in the gas", "The ions of ZrCl(NMe2)ₙ, in the gas", "Ions by the loss of Cl from MCl(NMe2), in the gas", "Ions by the loss of X from Zr(NMe2)X, in the gas", "Ions by the loss of Cl from ZrClX, in the gas", "Ions by the loss of Cl from ZrClₙ(NMe2), in the gas", "Ions by the loss of Cl from ZrCl(NMe2)ₙ, in the gas", "Ions by the loss of NMe2 from MCl(NMe2), in the gas", "Ions by the loss of NMe2 from Zr(NMe2)X, in the gas", "Ions by the loss of X from ZrClX, in the gas", "Ions by the loss of NMe2 from ZrClₙ(NMe2), in the gas"], "method": {"program": "PySCF 2.15.1, with density fitting. Our own code converges most of its orbitals, by direct minimisation, moves the atoms, and does some of its sums in a faster order.", "structures": "Relaxed in ωB97X-D3(BJ) and def2-TZVP (def2-SVP on C and H past 12 atoms), with core potentials beyond Kr, and with diffuse s and p functions for an anion. Differences of its forces gave the harmonic vibrations. Hirshfeld's charges and spins rest on spherical, spin-restricted Hartree–Fock atoms in their ground configurations, with fractional fillings.", "search": "A neutral's shapes, conformers and spins were searched with the learned potential OrbMol-v2, and then with DFT. Each ion was relaxed in its likely spins, first in def2-SVP, from the neutral's structure, from forms that the potential proposed and, with up to 8 atoms, from stretched and bent ones. NMe2⁺ also started with a hydrogen moved on to the radical's N, O or S. An ion is given in the lowest form that any start reached, even if its bonds changed. Other isomers weren't searched for, and may lie lower.", "energies": "Differences of single points on those structures, with all electrons and scalar relativity (X2C), in x2c-TZVPPall with diffuse s, p and d functions (on H, x2c-TZVPall with a diffuse s). Each electronic state is the lowest found in ωB97X-D3(BJ), and the other methods start from it. Open shells are unrestricted, and so is a singlet where that was found to lower it. The main method is ωB97M-V, whose VV10 term is added after convergence, and B2GP-PLYP is a double hybrid. Each species has the spin that is lowest in ωB97M-V, unless all three other functionals put another lower. PBE0, and r²SCAN more so, tend to spread a hole or an extra electron too widely, which makes such ions too stable. An anion counts only if it holds its electron, in ωB97M-V and at its own structure, since the energy of one that doesn't depends on the basis.", "CCSD(T)": "On BHandHLYP's determinant of the same state, in x2c-QZVPPall with diffuse s to f functions (on H, x2c-TZVPPall with diffuse s and p). The empty orbitals are cut to the natural ones with fillings over about 10⁻⁴, and MP2 adds the rest. The valence is correlated, with the outer core of groups 1 to 12 and the filled d shell of groups 13 and 14. It isn't extrapolated to a complete basis.", "shared_terms": "Every method's value includes the same spin–orbit shift, from two-component X2C with Boettger's screening, in a split-valence basis, with 30% exact and 70% non-collinear Slater exchange, whose spin part is scaled where a transition metal's spin would otherwise change. In tests that scaling itself lowered a state by up to 0.14 eV (2% of an ionisation energy), and which states had it isn't recorded. The shift can also miss much of a degenerate level's lowering, which matters most in small radicals of heavy metals. Adiabatic values and thresholds are for 0 K, with the same unscaled zero-point energies. Vertical ones have none. An affinity is positive where the anion lies below the neutral.", "neutrals_whose_search_was_refined_in_PBE0-D3(BJ)_in_dft": ["Zr(NMe2)", "ZrCl", "NMe2"]}, "checks_against_measurements": ["On 24 measured vertical ionisation energies of transition metals' compounds (d⁰ and d¹⁰ halides and oxides, metallocenes and two carbonyls), ωB97M-V is off by a mean of 0.22 eV (2.3%), which passes the limit of 5% that was set beforehand, as do its trends. It had no case like this one, so this counts as unchecked.", "On 23 measured adiabatic ionisation energies of transition metals' compounds (small oxides, carbonyls, Cp compounds and three monofluorides), ωB97M-V is off by a mean of 0.22 eV (2.9%), which passes the limit of 5% that was set beforehand, as do its trends. It had no case like this one, so this counts as unchecked.", "On 36 measured adiabatic electron affinities of transition metals' compounds (mostly oxides and carbonyls, with only two halides), ωB97M-V is off by a mean of 0.20 eV (9.8%), which passes the limit of 12% that was set beforehand, as do its trends. It had no case like this one, so this counts as unchecked.", "On 14 measured vertical detachment energies (two thirds of them of metal halides' closed-shell anions), ωB97M-V is off by a mean of 0.13 eV (2.7%), but that is too few to judge. It gave no value for 1 more. Its mean signed error is -2.0%, and its largest is 0.22 eV. Its differences between related molecules are 17% off, and 5 of the 5 that are clearly not zero have the right sign. The other methods' mean errors are PBE0-D3(BJ) 11.1% on 14, r²SCAN-D4 15.0% on 14, B2GP-PLYP-D3(BJ) 5.4% on 14, CCSD(T) 1.2% on 14.", "On 16 measured thresholds of dissociative ionisation (of halomethanes, three hydrides and three carbonyls), ωB97M-V is off by a mean of 0.25 eV (2.1%), which passes the limit of 3% that was set beforehand, as do its trends. It had no case like this one, so this counts as unchecked.", "Vertical affinities and the other thresholds have no check of their own."], "check_of_the_search": "120 of these molecules, of up to 25 atoms, were drawn at random and calculated again from other starts, with twice the search. Of 63 main-group ones, 59 kept their ionisation energies and adiabatic affinity within 0.05 eV (about 0.5% of an ionisation energy), and in 1 a value changed by over 0.2 eV or only one search found the ion. Of 57 with a transition metal, 54 kept their ionisation energies and adiabatic affinity within 0.05 eV (about 0.5% of an ionisation energy), and in none a value changed by over 0.2 eV or only one search found the ion.", "check_in_a_second_code": "Psi4 1.11 repeated ωB97M-V's single points for 56 small molecules drawn at random, from its own first guess and with no search for the electronic state. Of 99 adiabatic ionisation energies and affinities, 88 agree within 0.02 eV (about 0.2% of an ionisation energy, or 1% of an affinity), and 9 differ by over 0.1 eV. In 8 of those Psi4's total energies are the higher, as they would be if it stopped in a higher state. The median difference is 0.3 meV. ", "doubts": ["Some of these results are doubtful; see the notes after them."], "ionisation": {"vertical_ionisation_energy": {"eV": {"ωB97M-V": 6.33, "PBE0-D3(BJ)": 6.44, "r²SCAN-D4": 6.46, "B2GP-PLYP-D3(BJ)": 6.39, "CCSD(T)": 6.46}, "agreement": "They agree on its sign, and span 0.13 eV (2% of ωB97M-V's).", "of_which_eV": {"spin–orbit": 0.01}}, "adiabatic_ionisation_energy": {"eV": {"ωB97M-V": 6.13, "PBE0-D3(BJ)": 6.18, "r²SCAN-D4": 6.16, "B2GP-PLYP-D3(BJ)": 6.12, "CCSD(T)": 6.15}, "agreement": "They agree on its sign, and span 0.06 eV (1% of ωB97M-V's).", "of_which_eV": {"zero-point": 0.02, "spin–orbit": 0.01}}, "the_ion's_relaxation_from_the_neutral's_structure_in_ωB97M-V_eV": -0.22, "the_orbital_that_is_emptied_in_ωB97M-V": {"percent_on": {"Zr 5s": 52, "Zr 4d": 39, "beyond the free atoms' filled and partly filled shells": 6}, "rms_radius_Å": 1.9, "without_that_electron_it_is_a": "doublet"}}, "attachment": {"vertical_electron_affinity": {"eV": {"ωB97M-V": 0.8, "PBE0-D3(BJ)": 0.63, "r²SCAN-D4": 0.61, "B2GP-PLYP-D3(BJ)": 0.73, "CCSD(T)": 0.9}, "agreement": "They agree on its sign, and span 0.29 eV (36% of ωB97M-V's).", "of_which_eV": {"spin–orbit": 0.01}}, "adiabatic_electron_affinity": {"eV": {"ωB97M-V": 0.92, "PBE0-D3(BJ)": 0.7, "r²SCAN-D4": 0.7, "B2GP-PLYP-D3(BJ)": 0.84, "CCSD(T)": 1.0}, "agreement": "They agree on its sign, and span 0.30 eV (33% of ωB97M-V's).", "of_which_eV": {"zero-point": 0.04, "spin–orbit": 0.01}}, "anion's_vertical_detachment_energy": {"eV": {"ωB97M-V": 0.95, "PBE0-D3(BJ)": 0.75, "r²SCAN-D4": 0.74, "B2GP-PLYP-D3(BJ)": 0.86, "CCSD(T)": 1.03}, "agreement": "They agree on its sign, and span 0.29 eV (31% of ωB97M-V's).", "of_which_eV": {"spin–orbit": 0.01}}, "the_ion's_relaxation_from_the_neutral's_structure_in_ωB97M-V_eV": -0.08, "the_extra_electron's_orbital_in_the_relaxed_anion_in_ωB97M-V": {"percent_on": {"Zr 5s": 62, "Zr 4d": 29, "beyond the free atoms' filled and partly filled shells": 7}, "rms_radius_Å": 2.5, "without_that_electron_it_is_a": "triplet"}}, "breaking": {"a_threshold_is": "The least energy that an electron has to bring, for two parts at rest in their lowest forms. An ion can appear later than that, since no barrier or rate of breaking is calculated, and attachment happens only at the molecule's resonances, which aren't calculated either. A negative threshold means that the step gives out energy. To break a bond into neutrals or an ion pair, an electron usually has to excite the molecule first, which can take several eV more than the energy given. Only the breaks that are listed were calculated, and another, such as one within a ligand or the loss of H2 or HX, may need less.", "breaks": [{"parts": [{"species": "Zr(NMe2)", "name": "(dimethylamido)zirconium", "spins": {"Zr(NMe2)": "doublet", "Zr(NMe2)⁺": "triplet", "Zr(NMe2)⁻": "triplet"}, "in_ωB97M-V_eV": {"adiabatic ionisation energy, to Zr(NMe2)⁺ (rearranged)": 5.74, "adiabatic electron affinity": 0.42}, "notes": ["Zr(NMe2)⁺ has 1 new Zr–C contact at a bonding distance (2.59 Å) and 1 new Zr–H contact at a bonding distance (2.32 Å).", "In the search's def2-SVP, the lowest form with the neutral's bonds is a singlet 0.3 eV higher, which may not be a minimum."]}, {"species": "Cl", "name": "chlorine atom", "spins": {"Cl": "doublet", "Cl⁺": "triplet", "Cl⁻": "singlet"}, "in_ωB97M-V_eV": {"adiabatic ionisation energy": 12.99, "adiabatic electron affinity": 3.59}}], "thresholds": [{"bond dissociation energy at 0 K": "ZrCl(NMe2) → Zr(NMe2) + Cl", "eV": {"ωB97M-V": 5.17, "PBE0-D3(BJ)": 5.41, "r²SCAN-D4": 5.5, "B2GP-PLYP-D3(BJ)": 5.27, "CCSD(T)": 5.08}, "agreement": "They agree on its sign, and span 0.42 eV (8% of ωB97M-V's).", "of_which_eV": {"zero-point": -0.04, "spin–orbit": -0.06}}, {"dissociative ionisation": "e⁻ + ZrCl(NMe2) → Zr(NMe2)⁺ (rearranged) + Cl + 2 e⁻", "eV": {"ωB97M-V": 10.92, "PBE0-D3(BJ)": 10.91, "r²SCAN-D4": 10.99, "B2GP-PLYP-D3(BJ)": 10.92, "CCSD(T)": 10.95}, "agreement": "They agree on its sign, and span 0.08 eV (1% of ωB97M-V's).", "of_which_eV": {"zero-point": -0.03, "spin–orbit": -0.04}, "dissociation_energy_of_ZrCl(NMe2)⁺_into_these_in_ωB97M-V_eV": 4.79}, {"dissociative ionisation": "e⁻ + ZrCl(NMe2) → Zr(NMe2) + Cl⁺ + 2 e⁻", "eV": {"ωB97M-V": 18.16, "PBE0-D3(BJ)": 18.38, "r²SCAN-D4": 18.53, "B2GP-PLYP-D3(BJ)": 18.15, "CCSD(T)": 17.98}, "agreement": "They agree on its sign, and span 0.55 eV (3% of ωB97M-V's).", "of_which_eV": {"zero-point": -0.04, "spin–orbit": -0.03}, "dissociation_energy_of_ZrCl(NMe2)⁺_into_these_in_ωB97M-V_eV": 12.03}, {"dissociative attachment": "e⁻ + ZrCl(NMe2) → Zr(NMe2)⁻ + Cl", "eV": {"ωB97M-V": 4.75, "PBE0-D3(BJ)": 4.85, "r²SCAN-D4": 4.92, "B2GP-PLYP-D3(BJ)": 4.94, "CCSD(T)": 4.66}, "agreement": "They agree on its sign, and span 0.28 eV (6% of ωB97M-V's).", "of_which_eV": {"zero-point": -0.08, "spin–orbit": -0.04}, "dissociation_energy_of_ZrCl(NMe2)⁻_into_these_in_ωB97M-V_eV": 5.68}, {"dissociative attachment": "e⁻ + ZrCl(NMe2) → Zr(NMe2) + Cl⁻", "eV": {"ωB97M-V": 1.59, "PBE0-D3(BJ)": 1.89, "r²SCAN-D4": 1.93, "B2GP-PLYP-D3(BJ)": 1.76, "CCSD(T)": 1.56}, "agreement": "They agree on its sign, and span 0.37 eV (23% of ωB97M-V's).", "of_which_eV": {"zero-point": -0.04, "spin–orbit": -0.02}, "dissociation_energy_of_ZrCl(NMe2)⁻_into_these_in_ωB97M-V_eV": 2.51}, {"ion pair": "e⁻ + ZrCl(NMe2) → Zr(NMe2)⁺ (rearranged) + Cl⁻ + e⁻", "eV": {"ωB97M-V": 7.33, "PBE0-D3(BJ)": 7.39, "r²SCAN-D4": 7.42, "B2GP-PLYP-D3(BJ)": 7.41, "CCSD(T)": 7.43}, "agreement": "They agree on its sign, and span 0.10 eV (1% of ωB97M-V's).", "of_which_eV": {"zero-point": -0.03, "spin–orbit": 0.0}}]}, {"parts": [{"species": "ZrCl", "name": "zirconium monochloride", "spins": {"ZrCl": "quartet", "ZrCl⁺": "triplet", "ZrCl⁻": "triplet"}, "in_ωB97M-V_eV": {"adiabatic ionisation energy": 6.52, "adiabatic electron affinity": 1.13}}, {"species": "NMe2", "name": "dimethylaminyl radical", "spins": {"NMe2": "doublet", "NMe2⁺": "singlet", "NMe2⁻": "singlet"}, "in_ωB97M-V_eV": {"adiabatic ionisation energy, to NMe2⁺ (rearranged)": 5.76, "adiabatic electron affinity": 0.47}, "notes": ["NMe2⁺ has 1 stretched or broken C–H bond (1.97 Å) and 1 new N–H contact at a bonding distance (1.02 Å).", "In the search's def2-SVP, the lowest form with the neutral's bonds is a triplet 3.2 eV higher, which may not be a minimum."]}], "thresholds": [{"bond dissociation energy at 0 K": "ZrCl(NMe2) → ZrCl + NMe2", "eV": {"ωB97M-V": 3.96, "PBE0-D3(BJ)": 3.91, "r²SCAN-D4": 3.83, "B2GP-PLYP-D3(BJ)": 4.19, "CCSD(T)": 4.22}, "agreement": "They agree on its sign, and span 0.39 eV (10% of ωB97M-V's).", "of_which_eV": {"zero-point": -0.11, "spin–orbit": 0.0}}, {"dissociative ionisation": "e⁻ + ZrCl(NMe2) → ZrCl⁺ + NMe2 + 2 e⁻", "eV": {"ωB97M-V": 10.48, "PBE0-D3(BJ)": 10.53, "r²SCAN-D4": 10.5, "B2GP-PLYP-D3(BJ)": 10.64, "CCSD(T)": 10.7}, "agreement": "They agree on its sign, and span 0.22 eV (2% of ωB97M-V's).", "of_which_eV": {"zero-point": -0.11, "spin–orbit": 0.0}, "dissociation_energy_of_ZrCl(NMe2)⁺_into_these_in_ωB97M-V_eV": 4.36}, {"dissociative ionisation": "e⁻ + ZrCl(NMe2) → ZrCl + NMe2⁺ (rearranged) + 2 e⁻", "eV": {"ωB97M-V": 9.72, "PBE0-D3(BJ)": 9.8, "r²SCAN-D4": 9.82, "B2GP-PLYP-D3(BJ)": 9.92, "CCSD(T)": 9.96}, "agreement": "They agree on its sign, and span 0.24 eV (2% of ωB97M-V's).", "of_which_eV": {"zero-point": 0.04, "spin–orbit": 0.0}, "dissociation_energy_of_ZrCl(NMe2)⁺_into_these_in_ωB97M-V_eV": 3.59}, {"dissociative attachment": "e⁻ + ZrCl(NMe2) → ZrCl⁻ + NMe2", "eV": {"ωB97M-V": 2.83, "PBE0-D3(BJ)": 2.96, "r²SCAN-D4": 2.93, "B2GP-PLYP-D3(BJ)": 3.11, "CCSD(T)": 2.93}, "agreement": "They agree on its sign, and span 0.28 eV (10% of ωB97M-V's).", "of_which_eV": {"zero-point": -0.12, "spin–orbit": 0.0}, "dissociation_energy_of_ZrCl(NMe2)⁻_into_these_in_ωB97M-V_eV": 3.76}, {"dissociative attachment": "e⁻ + ZrCl(NMe2) → ZrCl + NMe2⁻", "eV": {"ωB97M-V": 3.49, "PBE0-D3(BJ)": 3.51, "r²SCAN-D4": 3.43, "B2GP-PLYP-D3(BJ)": 3.72, "CCSD(T)": 3.71}, "agreement": "They agree on its sign, and span 0.29 eV (8% of ωB97M-V's).", "of_which_eV": {"zero-point": -0.19, "spin–orbit": 0.0}, "dissociation_energy_of_ZrCl(NMe2)⁻_into_these_in_ωB97M-V_eV": 4.42}, {"ion pair": "e⁻ + ZrCl(NMe2) → ZrCl⁻ + NMe2⁺ (rearranged) + e⁻", "eV": {"ωB97M-V": 8.59, "PBE0-D3(BJ)": 8.85, "r²SCAN-D4": 8.92, "B2GP-PLYP-D3(BJ)": 8.84, "CCSD(T)": 8.66}, "agreement": "They agree on its sign, and span 0.33 eV (4% of ωB97M-V's).", "of_which_eV": {"zero-point": 0.03, "spin–orbit": 0.0}}]}], "notes": ["In ωB97M-V the lowest dissociative ionisation here is e⁻ + ZrCl(NMe2) → ZrCl + NMe2⁺ (rearranged) + 2 e⁻, at 9.72 eV. It's the lowest in the other methods too.", "Of the thresholds given, the lowest whose ion keeps its own bonds is e⁻ + ZrCl(NMe2) → ZrCl⁺ + NMe2 + 2 e⁻, at 10.48 eV.", "In ωB97M-V the lowest dissociative attachment here is e⁻ + ZrCl(NMe2) → Zr(NMe2) + Cl⁻, at 1.59 eV. It's the lowest in the other methods too."]}, "structures": [{"species": "ZrCl(NMe2)", "spin": "triplet", "⟨S²⟩_in_ωB97M-V": 2.0, "spins_relaxed": ["singlet", "triplet"], "electronic_energies_of_other_low_spins_over_this_one_eV": {"singlet": {"ωB97M-V": -0.02, "PBE0-D3(BJ)": 0.09, "r²SCAN-D4": 0.1, "B2GP-PLYP-D3(BJ)": 0.06, "note": "This is a mixture of spins (⟨S²⟩ is 0.71 in ωB97M-V), so the pure singlet's gap may differ much."}}, "starts_relaxed": {"by the learned potential": 50, "by DFT": 2}, "in_ωB97X-D3(BJ)": {"parts": [{"part": "Zr", "count": 1, "Hirshfeld_charge_e": 0.4, "Hirshfeld_spin": 1.89}, {"part": "Cl", "count": 1, "distances_Å": {"Zr–Cl": 2.374}, "Hirshfeld_charge_e": -0.27, "Hirshfeld_spin": 0.04}, {"part": "NMe2", "count": 1, "distances_Å": {"Zr–N": 2.008}, "Hirshfeld_charge_e": -0.13, "Hirshfeld_spin": 0.08}], "angles_degrees": {"Cl–Zr–N": [131]}, "zero_point_energy_eV": 2.256, "atoms_Å": "Zr 0.000 0.000 0.000; Cl -2.193 -0.769 0.485; C 2.373 0.571 -1.429; N 1.074 -0.028 -1.696; C 0.912 -0.473 -3.062; H 3.196 -0.135 -1.596; H 2.548 1.467 -2.038; H 2.446 0.892 -0.371; H -0.079 -0.912 -3.196; H 1.016 0.361 -3.769; H 1.661 -1.232 -3.327"}}, {"species": "ZrCl(NMe2)⁺", "spin": "doublet", "⟨S²⟩_in_ωB97M-V": 0.75, "spins_relaxed": ["doublet", "quartet"], "starts_relaxed": {"by the learned potential": 40, "by DFT": 4}, "in_ωB97X-D3(BJ)": {"parts": [{"part": "Zr", "count": 1, "Hirshfeld_charge_e": 0.94, "Hirshfeld_spin": 0.98}, {"part": "Cl", "count": 1, "distances_Å": {"Zr–Cl": 2.274}, "Hirshfeld_charge_e": -0.09, "Hirshfeld_spin": 0.01}, {"part": "NMe2", "count": 1, "distances_Å": {"Zr–N": 1.931}, "Hirshfeld_charge_e": 0.15, "Hirshfeld_spin": 0.0}], "angles_degrees": {"Cl–Zr–N": [107]}, "zero_point_energy_eV": 2.274, "atoms_Å": "Zr 0.000 0.000 0.000; Cl 2.266 -0.065 0.174; C -2.175 -1.369 1.075; N -0.707 -1.388 1.140; C -0.163 -2.422 2.025; H -2.544 -0.571 0.397; H -2.563 -2.312 0.682; H -2.609 -1.165 2.057; H -0.481 -3.410 1.682; H -0.523 -2.264 3.045; H 0.925 -2.375 2.020"}}, {"species": "ZrCl(NMe2)⁻", "spin": "doublet", "⟨S²⟩_in_ωB97M-V": 0.76, "spins_relaxed": ["doublet", "quartet"], "electronic_energies_of_other_low_spins_over_this_one_eV": {"quartet": {"ωB97M-V": 0.45, "PBE0-D3(BJ)": 0.18, "r²SCAN-D4": 0.16, "B2GP-PLYP-D3(BJ)": 0.46}}, "starts_relaxed": {"by the learned potential": 40, "by DFT": 5}, "in_ωB97X-D3(BJ)": {"parts": [{"part": "Zr", "count": 1, "Hirshfeld_charge_e": -0.21, "Hirshfeld_spin": 0.97}, {"part": "Cl", "count": 1, "distances_Å": {"Zr–Cl": 2.431}, "Hirshfeld_charge_e": -0.39, "Hirshfeld_spin": 0.01}, {"part": "NMe2", "count": 1, "distances_Å": {"Zr–N": 2.06}, "Hirshfeld_charge_e": -0.39, "Hirshfeld_spin": 0.01}], "angles_degrees": {"Cl–Zr–N": [142]}, "zero_point_energy_eV": 2.218, "atoms_Å": "Zr 0.000 0.000 0.000; Cl -2.186 -0.695 0.807; C 2.459 0.604 -1.404; N 1.172 0.011 -1.694; C 1.059 -0.416 -3.058; H 3.291 -0.107 -1.551; H 2.661 1.495 -2.022; H 2.507 0.931 -0.352; H 0.075 -0.864 -3.227; H 1.173 0.425 -3.767; H 1.824 -1.169 -3.324"}}], "notes_on_the_results": {"doubts": ["The methods disagree on the spin of ZrCl(NMe2): the singlet is lower in ωB97M-V, by up to 0.02 eV. The relaxed ZrCl(NMe2) is taken as the triplet in every method.", "The methods disagree on the spin of Zr(NMe2): the quartet is lower in r²SCAN-D4, by up to 0.06 eV. The relaxed Zr(NMe2) is taken as the doublet in every method.", "In the reference determinant of B2GP-PLYP-D3(BJ), Zr(NMe2)⁻ is a mixture of spins (⟨S²⟩ is 2.20, against 2.00 for a pure triplet), which makes B2GP-PLYP-D3(BJ) less sure.", "The doublet of ZrCl lies too close to its quartet to be sure of its spin.", "In the reference determinant of B2GP-PLYP-D3(BJ), ZrCl⁻ is a mixture of spins (⟨S²⟩ is 2.22, against 2.00 for a pure triplet), which makes B2GP-PLYP-D3(BJ) less sure."]}, "run_times": ["search over shapes, conformers and spins, with the learned potential OrbMol-v2 (11 atoms): 44 s on 4 vCPUs (AMD EPYC).", "ωB97X-D3(BJ) relaxations of a neutral species, with its vibrations, and its single points in four functionals and with spin–orbit coupling, and its ions at that structure, its Hartree–Fock orbitals and its dipole in small fields, in PySCF (11 atoms): 2,030 s on 8 vCPUs (AMD EPYC).", "CCSD(T) in a quadruple-zeta basis, in PySCF, 6 runs (11 atoms): 1,396 to 5,221 s each on 16 vCPUs (AMD EPYC, Intel Xeon).", "search over the ions' shapes, conformers and spins, with the learned potential OrbMol-v2, 3 runs (9 to 11 atoms): 29 to 78 s each on 4 vCPUs (AMD EPYC).", "ωB97X-D3(BJ) relaxations of a cation, with its vibrations, and its single points in four functionals and with spin–orbit coupling, in PySCF (11 atoms): 546 s on 8 vCPUs (AMD EPYC).", "ωB97X-D3(BJ) relaxations of an anion, with its vibrations, and its single points in four functionals and with spin–orbit coupling, in PySCF (11 atoms): 1,776 s on 8 vCPUs (AMD EPYC).", "ωB97X-D3(BJ) relaxations of a neutral species, with its vibrations, and its single points in four functionals and with spin–orbit coupling, and its ions at that structure, its Hartree–Fock orbitals and its dipole in small fields, in PySCF, 4 runs (1 to 10 atoms): 20 to 2,274 s each on 4 vCPUs (AMD EPYC).", "CCSD(T) in a quadruple-zeta basis, in PySCF, 6 runs (10 atoms): 379 to 1,336 s each on 8 vCPUs (AMD EPYC, Intel Xeon).", "ωB97X-D3(BJ) relaxations of a cation, with its vibrations, and its single points in four functionals and with spin–orbit coupling, in PySCF, 4 runs (1 to 10 atoms): 14 to 1,195 s each on 4 vCPUs (AMD EPYC, Intel Xeon).", "ωB97X-D3(BJ) relaxations of an anion, with its vibrations, and its single points in four functionals and with spin–orbit coupling, in PySCF, 4 runs (1 to 10 atoms): 13 to 1,957 s each on 4 vCPUs (AMD EPYC).", "CCSD(T) in a quadruple-zeta basis, in PySCF, 9 runs (1 to 9 atoms): 6 to 272 s each on 4 vCPUs (AMD EPYC, Intel Xeon)."]}